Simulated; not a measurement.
{"formula": "CeCu3Fe4O12", "space_group": "Im-3", "property": "orbital make-up of the electronic states", "method": {"name": "r²SCAN+U (U = 1 eV on Ce and 2.5 eV on Fe), with Löwdin's projections of the states", "program": "dft", "known_error": "We haven't tested it with a U on an f shell, and without a U another choice of orbitals often changes a share by 10 to 60% of itself, and typically moves a centre by 0.1 eV, or by 0.3 for an early metal's d and 0.7 for a metal's p."}, "notes": ["The DFT code projects the states on free atoms' orbitals, made orthogonal by Löwdin's method, and our own script averages over energy, so counts and shares are approximate.", "A shell's centre is the mean energy of the middle 80% of its filled states, over all its element's atoms, and its marks are the means around their 10% and 90% points. Its count includes its share of the bonds, so a formally empty shell has one too.", "What a shell has below the lowest energy that is counted, as in the 2s bands of N, O and F, is left out, so its count can be short.", "Energies are from the Fermi level, and states are counted down to −12 eV. A shell may have gaps between its marks, so its centre is a mean and needn't be a level. Weight in a distant band can pull a mark far out, and the centre too.", "The U lowers the filled states of the shell that it acts on and raises the empty ones, so these figures depend on its size.", "Densities of states are of both spins, and are converged to about 5%, except beside narrow peaks and in dips. Those at the Fermi level are averaged over about 0.1 eV, so beside a steep edge they take in its tail.", "The rest of the states lies in shells that aren't named, such as most elements' outer s, or in no orbital, as between the atoms. Most metals' empty p shells aren't projected on, so their neighbours' counts and shares take in part of that weight.", "The d shell of Ce is wide enough to take in part of the neighbours' states, so its weight in the filled states and at the Fermi level can be too high.", "These states are calculated without spin–orbit coupling, which would split Ce 4f.", "The remaining notes are on the crystal's structure and ground state.", "r²SCAN binds monovalent Cu in oxides too weakly against divalent Cu and the metal, by about 0.1 eV for each Cu atom in our test against measurement. So it makes Cu₂O unstable against CuO and Cu, though the real one is stable.", "r²SCAN+U can choose the wrong magnetic order, or give one to a crystal that really has none."], "caution": "The crystal's structure or ground state is in some doubt; see the notes after the results.", "values": {"filled_shells": {"Ce 5d": {"electrons_per_atom": 1.4, "centre_eV": -4.22, "lower_mark_eV": -7.0, "upper_mark_eV": -1.9}, "Ce 4f": {"electrons_per_atom": 0.9, "centre_eV": -2.19, "lower_mark_eV": -4.7, "upper_mark_eV": -0.5}, "Cu 3d": {"electrons_per_atom": 9.1, "centre_eV": -3.17, "lower_mark_eV": -5.5, "upper_mark_eV": -1.7}, "Fe 3d": {"electrons_per_atom": 5.7, "centre_eV": -6.28, "lower_mark_eV": -7.6, "upper_mark_eV": -2.2}, "O 2p": {"electrons_per_atom": 5.0, "centre_eV": -3.85, "lower_mark_eV": -6.7, "upper_mark_eV": -1.4}}, "states_at_the_fermi_level_per_eV_per_atom": 0.3, "mean_states_per_eV_per_atom_in_ranges_from_the_fermi_level": {"−1.5 to 0 eV": 0.34, "−0.3 to 0 eV": 0.17, "0 to 0.3 eV": 0.33, "0 to 1.5 eV": 0.63}, "shares_at_the_fermi_level_percent": {"O 2p": 48, "Cu 3d": 30, "Ce 4f": 9, "Fe 3d": 8, "Ce 5d": 1, "the rest": 4}, "states_at_the_fermi_level_per_eV_per_atom_of_its_element": {"Ce 5d": 0.038, "Ce 4f": 0.57, "Cu 3d": 0.61, "Fe 3d": 0.12, "O 2p": 0.24}}, "structure": {"cell": {"a": 7.4}, "sites": [["Ce", "2a", 0, 0, 0], ["Cu", "6b", 0, 0.5, 0.5], ["Fe", "8c", 0.25, 0.25, 0.25], ["O", "24g", 0, 0.1659, 0.3052]], "relaxed_in": "r²SCAN+U (U = 1 eV on Ce and 2.5 eV on Fe)", "starting_structure": "a calculated one from the Materials Project"}, "ground_state": {"method": "r²SCAN+U", "program": "dft", "energy_above_hull_meV_per_atom": 44, "magnetic_order": "antiferromagnetic"}, "notes_on_the_results": {"notes": ["Within 1.5 eV of the Fermi level the density of states, per eV and atom and averaged over about 0.1 eV, is highest (2.80) at +0.65 eV. It stays above half of that from +0.53 to +0.78 eV. Within 1.5 eV of the Fermi level it is lowest (0.000) at the upper end of that range.", "The remaining notes are on the crystal's structure and ground state.", "Against the structure on which the magnetic orders were first compared, the lowest one's relaxation shifts atoms by up to 0.06 Å.", "The electrons with a U may settle in several states, and this is the lowest that a search found in this cell.", "The ground state's Fermi level lies about 0.1 eV above a gap of about 0.6 eV, with 2 electrons between them for every 40 atoms.", "The crystal comes out as a metal with its U, which suits insulators: a U favours moments, and an order of charges or orbitals that would open a gap can be missed."]}, "run_times": {"this_property": ["r²SCAN+U single point with density of states (40 atoms, 5×5×5 k-mesh, 9×9×9 k-mesh for the density of states, spin-polarised): 5.2 min on 16 vCPUs (AMD EPYC)."]}}